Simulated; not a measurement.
{"material": "HfO2 with Gd on 12.5% of the cation sites, Ge on 6.25% of the cation sites and compensating vacancies on 3.12% of the O sites, stress-free", "series": ["Fluorite oxides with 4 Gd on cation sites, 2 Ge on cation sites and 2 anion vacancies, in a cell of 32 formula units, stress-free: the host changes", "HfO2 with 4 X on cation sites, 2 Ge on cation sites and 2 anion vacancies, in a cell of 32 formula units, stress-free: the element X changes", "HfO2 with 4 Gd on cation sites, 2 X on cation sites and 2 anion vacancies, in a cell of 32 formula units, stress-free: the element X changes", "HfO2 with 2n Gd on cation sites, n Ge on cation sites and n anion vacancies, in a cell of 32 formula units, stress-free: the number n changes"], "method": "Plane-wave PAW DFT in our DFT code, with static nuclei, in a neutral periodic cell of 32 formula units, Hf26Gd4Ge2O62. Structures were searched with the learned potential PET-MAD, which also proposed the steps, and relaxed on r²SCAN+rVV10's forces at the k-point (¼, ¼, ¼). Values in r²SCAN, PBEsol and LDA are each relaxed again in that functional, on its own lattice, and HSE06's are single points on the r²SCAN+rVV10 structures. Energies, gaps and charges are taken on four k-points that include Γ, after a search for lower electronic states, which also tries spin in the main method, and in the others if the gap is narrow. A gap is between the last filled and the first empty level there, a defect's included. The smooth cutoff is centred at 570 eV, or 510 eV in HSE06. The cell's edges are free and its angles held. The polar phase's long axis is a, its polar and spacer layers alternate along b, and its polar axis is c. Space groups are those of the pure oxides. The starting state was tested for a plateau by relaxing its atoms further, towards 0.001 eV/Å, and then its cell if they moved, and any fall of over 0.5 meV per formula unit was kept. The reversed states and any minimum on a route weren't tested so. The cations are in one fixed quasi-random arrangement. The 4f shell of Gd is held in the core. Coordinations are Hoppe's effective ones, with their weighted bond lengths. The dopants' and vacancies' sites aren't searched again in the reversed state, so it can differ in energy. Uniform reversal is a climbing elastic band on which the rows of anions along c are held in step, as is the ions' net shift along a and b. The atoms are otherwise free. A barrier is its top over the starting state. That top wasn't tested for a second unstable direction, so a lower way may lie beside it. The polarisation is half the charge that a reversal moves along c, by Berry phases. Those phases, and the images' and the reversed state's energies, are at (¼, ¼, ¼). The steepest slope is the field along c at which the band's own path would run downhill throughout. Nothing is relaxed in a field, so it only estimates the intrinsic coercive field. Real films switch by nuclei and moving walls, at lower fields. The free path holds no atoms, and its barrier depends on the cell's size. It was searched with PET-MAD, on which its way between the saddles rests. The other methods have only the saddle that is highest in the main one.", "known_errors": ["The checks against measurements give mean differences, for r²SCAN+rVV10 unless another method is named. Our marks were set beforehand. A value's is in brackets, and changes between compositions or stresses have to be within 50% of their size, with 80% going the right way.", "The polarisation by the tetragonal route, against spontaneous ones inferred from Y-doped HfO2 films: 12% off on 3 values (mark 20%). This met our marks.", "That polarisation, against √3 times the remanent one of (111) HfO2 films with Ce, Y or Zr: 2.1 times as large on 5 values (mark 20%); the changes are 46% off; 2 of 2 go the right way. This missed our marks. A remanent value counts only the part of a film that is polar and switches.", "The steepest slope of a uniform reversal's energy against its polarisation, on the route where it's least, against the coercive fields along c of (111) HfO2 films with Ce, Y or Zr: 7.7 times as large on 5 values (mark 50%). This missed our marks. Films switch by nuclei and moving walls.", "Barriers have no measured values. Other dopants weren't checked, nor the effects of vacancies or strain.", "VASP's r²SCAN+rVV10 differs by 4% on 22 barriers (of 74 meV per formula unit on average).", "In undoped crystals, on 24 barriers (of 106 meV per formula unit on average), the differences from the RPA are 5% for r²SCAN+rVV10, 7% for r²SCAN, 5% for PBEsol, 9% for LDA and 12% for HSE06.", "The free path is searched twice, the second time harder, and the lower sound one is kept. ", "Our DFT code warns that the Berry phases' mesh is coarse, but 2×2×4 k-points changed 15 polarisations by 0.3% at most.", "Another quasi-random arrangement of the dopants changed 48 uniform barriers by 11% on average, and 37 meV per formula unit at most."], "starting_state": {"r²SCAN+rVV10": {"a_b_c_A": [5.237, 5.083, 5.1], "volume_per_cation_site_A3": 33.94, "by_element": {"Gd": {"coordination": 6.7, "bond_A": 2.316, "bader_charge_e": 2.21}, "Hf": {"coordination": 6.4, "bond_A": 2.121, "bader_charge_e": 2.72}, "Ge": {"coordination": 4.5, "bond_A": 1.826, "bader_charge_e": 2.48}, "O": {"coordination": 3.1, "bond_A": 2.099, "bader_charge_e": -1.36}}, "mean_anion_shifts_from_fluorite_A": {"tetragonal_along_a": 0.32, "polar_along_c": 0.235, "antipolar_along_c": 0.251}}, "gap_eV": {"r²SCAN+rVV10": 4.13, "HSE06": 5.27}}, "uniform_reversal": {"by the tetragonal structure": {"motion": "The threefold oxygens go back through their fluorite sites, and the same layers end polar.", "no_band_to_a_reversed_state": "In r²SCAN+rVV10 the reversed state relaxed to a structure nearer to the tetragonal phase. It ended 0.44 Å rms from the pure tetragonal phase, with 9 atoms over 0.7 Å from its sites, and 28% of the way to the polar phase.", "r²SCAN+rVV10": {"tetragonal_minimum": "a distorted one, in which only 41% of the Hf and Zr that could have eight bonds keep them", "anions'_mean_travel_against_the_cations_A": 0.205, "effective_charge_of_an_anion_over_that_travel_e": -1.96, "images": {"charge_switched_uC_per_cm2": [0.0, 4.8, 11.2, 19.1, 23.9, 30.7, 36.8], "largest_force_left_eV_per_A": 0.08}}, "top": {"r²SCAN+rVV10": {"a_b_c_A": [5.204, 5.095, 5.107], "volume_per_cation_site_A3": 33.85, "by_element": {"Gd": {"coordination": 7.2, "bond_A": 2.334, "bader_charge_e": 2.22}, "Hf": {"coordination": 6.3, "bond_A": 2.119, "bader_charge_e": 2.73}, "Ge": {"coordination": 4.5, "bond_A": 1.829, "bader_charge_e": 2.49}, "O": {"coordination": 3.0, "bond_A": 2.101, "bader_charge_e": -1.37}}, "mean_anion_shifts_from_fluorite_A": {"tetragonal_along_a": 0.257, "polar_along_c": 0.122, "antipolar_along_c": 0.147}}, "gap_eV": {"r²SCAN+rVV10": 4.54, "HSE06": 5.65}}}, "with the layers changing roles": {"motion": "The spacer layers turn polar as the polar ones turn into spacers. Halfway is the Pbcn structure, or the tetragonal one where the antipolar shift vanishes.", "no_band_to_a_reversed_state": "In r²SCAN+rVV10 the reversed state distorted past our own limits for counting it as that phase, or changed its variant. It ended 0.30 Å rms from the pure polar phase, with 5 atoms over 0.7 Å from its sites, and 35% of the way to the tetragonal phase."}, "across the cation planes": {"motion": "The threefold oxygens go on through a plane of cations, by the Pbcm structure. That moves charge the opposite way to the other two routes.", "polarisation_uC_per_cm2": {"r²SCAN+rVV10": 74.2, "r²SCAN": 74.5, "PBEsol": 74.0, "LDA": 75.3}, "no_field": "In r²SCAN+rVV10, r²SCAN, PBEsol and LDA the band takes another way, or is too irregular for one.", "r²SCAN+rVV10": {"anions'_mean_travel_against_the_cations_A": 0.811, "effective_charge_of_an_anion_over_that_travel_e": -2.0, "images": {"charge_switched_uC_per_cm2": [0.0, 7.0, 15.4, 26.2, 39.7, 54.5, 67.8, 79.4, 99.3, 114.7, 125.2, 131.9, 140.6, 144.1, 146.0, 148.4], "largest_force_left_eV_per_A": 0.08}}, "top": {"r²SCAN+rVV10": {"a_b_c_A": [5.288, 5.029, 4.995], "volume_per_cation_site_A3": 33.21, "by_element": {"Gd": {"coordination": 6.8, "bond_A": 2.315, "bader_charge_e": 2.19}, "Hf": {"coordination": 6.2, "bond_A": 2.118, "bader_charge_e": 2.71}, "Ge": {"coordination": 4.8, "bond_A": 1.844, "bader_charge_e": 2.5}, "O": {"coordination": 3.0, "bond_A": 2.099, "bader_charge_e": -1.36}}, "mean_anion_shifts_from_fluorite_A": {"tetragonal_along_a": 0.37, "polar_along_c": 0.651, "antipolar_along_c": 0.654}}, "gap_eV": {"r²SCAN+rVV10": 3.42, "HSE06": 4.49}}}}, "r²SCAN+rVV10_structure_at_the_top_across_the_cation_planes": {"cell_A": [[10.576, 0.0, 0.0], [0.0, 10.058, 0.0], [0.0, 0.0, 9.991]], "fractional_positions": {"Gd": "0.0195 0.0023 0.9839; 0.5085 0.4960 0.4784; 0.4927 0.7455 0.7228; 0.7252 0.4934 0.2299", "Hf": "0.0175 0.0120 0.4586; 0.0146 0.2725 0.2279; 0.9839 0.2333 0.7315; 0.0160 0.5145 0.9584; 0.0189 0.5171 0.4755; 0.9803 0.7421 0.2137; 0.9791 0.7453 0.7152; 0.2402 0.0160 0.2150; 0.2305 0.0069 0.7319; 0.2691 0.2430 0.9513; 0.2632 0.2366 0.4974; 0.2287 0.5037 0.7231; 0.2690 0.7446 0.9600; 0.2658 0.7409 0.4845; 0.5244 0.0074 0.9641; 0.5082 0.0211 0.4713; 0.4867 0.2440 0.7218; 0.5058 0.5124 0.9694; 0.4790 0.7386 0.2220; 0.7175 0.9844 0.2314; 0.7393 0.0256 0.7312; 0.7661 0.2580 0.9817; 0.7758 0.2300 0.4415; 0.7386 0.5166 0.7222; 0.7643 0.7267 0.9922; 0.7638 0.7361 0.4644", "Ge": "0.2302 0.5705 0.2228; 0.5023 0.2064 0.2162", "O": "0.1398 0.1631 0.1004; 0.1338 0.1510 0.3452; 0.1144 0.1401 0.5969; 0.1234 0.1555 0.8438; 0.1381 0.4206 0.2350; 0.1895 0.4192 0.5104; 0.0410 0.4224 0.7287; 0.1872 0.4212 0.9395; 0.1257 0.6454 0.0947; 0.1228 0.6551 0.3458; 0.1165 0.6533 0.5978; 0.1182 0.6542 0.8441; 0.0575 0.9282 0.2189; 0.1861 0.9205 0.4664; 0.0469 0.9254 0.7419; 0.2117 0.9332 0.9719; 0.3884 0.1254 0.0951; 0.3773 0.1189 0.3364; 0.3629 0.0759 0.5966; 0.3744 0.0960 0.8451; 0.4437 0.2926 0.5136; 0.2956 0.3100 0.7177; 0.4388 0.3323 0.9288; 0.3604 0.5935 0.1013; 0.3538 0.6062 0.3445; 0.3580 0.6001 0.6023; 0.3682 0.5940 0.8501; 0.2982 0.8256 0.2113; 0.4376 0.8333 0.4806; 0.2898 0.8226 0.7363; 0.4473 0.8206 0.9760; 0.6320 0.1406 0.1038; 0.6164 0.1462 0.3441; 0.6281 0.1369 0.5978; 0.6277 0.1614 0.8578; 0.5049 0.3784 0.2256; 0.7054 0.4061 0.4602; 0.5653 0.4227 0.7152; 0.6768 0.4204 0.0046; 0.6068 0.6458 0.0987; 0.6119 0.6549 0.3462; 0.6400 0.6445 0.5930; 0.6348 0.6340 0.8554; 0.5353 0.9275 0.2179; 0.6813 0.9187 0.4350; 0.5661 0.9431 0.7638; 0.7036 0.9211 0.0037; 0.8761 0.0777 0.3242; 0.8726 0.1174 0.5940; 0.8687 0.1078 0.8660; 0.8140 0.2896 0.2233; 0.9536 0.3275 0.4352; 0.8133 0.3377 0.7841; 0.9527 0.3248 0.0232; 0.8798 0.5829 0.0965; 0.8843 0.6020 0.3468; 0.8763 0.5956 0.5940; 0.8729 0.6129 0.8453; 0.7956 0.8043 0.2196; 0.9385 0.8311 0.4705; 0.8010 0.8381 0.7002; 0.9421 0.8045 0.0041"}}, "notes_on_the_results": {"doubts": ["On the route across the cation planes, in r²SCAN+rVV10, r²SCAN, PBEsol and LDA, an atom ends on another site than its own, as when it fills a vacancy. That hop is part of the route's energies and of the charge that it moves."]}, "run_times": ["tighter r²SCAN+rVV10 relaxations of the phases in our DFT code, 13 runs (94 atoms): 68 to 258 s each on 8 vCPUs (AMD EPYC, Intel Xeon).", "one route's r²SCAN+rVV10 relaxations and elastic bands in our DFT code, with starts and steps from PET-MAD, 3 runs (94 atoms): 370 to 3,398 s each on 8 vCPUs (AMD EPYC, Intel Xeon).", "a search for paths with PET-MAD, and its r²SCAN+rVV10 saddles in our DFT code, 2 runs (94 atoms): 1,564 to 1,663 s each on 16 vCPUs (AMD EPYC).", "r²SCAN+rVV10 single points in our DFT code, with a search for lower electronic states and Bader charges (94 atoms): 2,576 s on 8 vCPUs (Intel Xeon).", "the phases, bands and saddle relaxed again in r²SCAN, in our DFT code, with steps from PET-MAD (94 atoms): 1,188 s on 8 vCPUs (AMD EPYC).", "tighter r²SCAN relaxations of the phases in our DFT code (94 atoms): 228 s on 8 vCPUs (AMD EPYC).", "r²SCAN single points in our DFT code, with a search for lower electronic states (94 atoms): 590 s on 8 vCPUs (AMD EPYC).", "the phases, bands and saddle relaxed again in PBEsol, in our DFT code, with steps from PET-MAD (94 atoms): 984 s on 8 vCPUs (Intel Xeon).", "tighter PBEsol relaxations of the phases in our DFT code (94 atoms): 359 s on 8 vCPUs (AMD EPYC).", "PBEsol single points in our DFT code, with a search for lower electronic states (94 atoms): 1,131 s on 8 vCPUs (Intel Xeon).", "the phases, bands and saddle relaxed again in LDA, in our DFT code, with steps from PET-MAD (94 atoms): 837 s on 8 vCPUs (AMD EPYC).", "tighter LDA relaxations of the phases in our DFT code (94 atoms): 166 s on 8 vCPUs (AMD EPYC).", "LDA single points in our DFT code, with a search for lower electronic states (94 atoms): 294 s on 8 vCPUs (AMD EPYC).", "HSE06 single points in our DFT code, with a search for lower electronic states (94 atoms): 2,340 s on 16 vCPUs (AMD EPYC).", "r²SCAN+rVV10 single points in our DFT code, with a search for lower electronic states and Berry phases (94 atoms): 5,032 s on 8 vCPUs (Intel Xeon).", "r²SCAN single points in our DFT code, with a search for lower electronic states and Berry phases (94 atoms): 1,740 s on 8 vCPUs (Intel Xeon).", "PBEsol single points in our DFT code, with a search for lower electronic states and Berry phases (94 atoms): 2,374 s on 8 vCPUs (Intel Xeon).", "LDA single points in our DFT code, with a search for lower electronic states and Berry phases (94 atoms): 478 s on 8 vCPUs (AMD EPYC).", "r²SCAN+rVV10 single points in our DFT code, with a search for lower electronic states, 2 runs (94 atoms): 288 to 380 s each on 8 vCPUs (AMD EPYC, Intel Xeon)."]}